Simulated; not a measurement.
{"formula": "Sr2CuAgAs2", "space_group": "P-6m2", "property": "relaxed structure and formation energy", "method": {"name": "r²SCAN", "program": "dft", "known_error": "On compounds other than oxides and halides in our tests, it missed measured formation enthalpies by 0.06 eV per atom and volumes by 1.6% on average. Its competing phases and elements may have used any of our builds. Put on one zero, their energies agreed within 0.13 meV per atom in nine of ten, but about one magnetic run in fifty ended in another state."}, "notes": ["A learned potential took the relaxation's first steps, and DFT finished it. No distortion of lower symmetry was looked for, except any that an order of spins or orbitals brings, so the crystal may be unstable against one.", "The hull is built from a list of measured and predicted phases of these elements, in the same method. Most of those were relaxed by a learned potential and then loosely by DFT, which in a few left the potential's cell as it was.", "In our tests the cohesive energies of 22 transition metals missed by 0.4 eV per atom on average, and a compound carries its elements' errors in proportion.", "A label such as As1 counts that element's sites, in the structure's order.", "The formation energy is relative to fcc Sr (ferromagnetic in r²SCAN, unlike the real metal; the moments lower that metal by about 8 meV per Sr atom), fcc Cu, fcc Ag and black As (not its usual form).", "Our list of phases has no other structure of this formula, so none was compared."], "caution": "Some of these results are doubtful; see the notes after them.", "structure": {"cell": {"a": 4.407, "c": 8.458}, "sites": [["Sr", "2g", 0, 0, 0.2474], ["Cu", "1c", "1/3", "2/3", 0], ["Ag", "1f", "2/3", "1/3", 0.5], ["As", "1d", "1/3", "2/3", 0.5], ["As", "1e", "2/3", "1/3", 0]], "relaxed_in": "r²SCAN", "before_relaxation": {"source": "a calculated one from the Open Quantum Materials Database", "space_group": "P-6m2", "cell": {"a": 4.446, "c": 8.482}, "sites": [["Sr", "2g", 0, 0, 0.2474], ["Cu", "1c", "1/3", "2/3", 0], ["Ag", "1f", "2/3", "1/3", 0.5], ["As", "1d", "1/3", "2/3", 0.5], ["As", "1e", "2/3", "1/3", 0]]}}, "values": {"formation_energy_eV_per_atom": -0.907, "energy_above_hull_meV_per_atom": 26, "cohesive_energy_eV_per_atom": 3.59, "band_gap_eV": 0.21, "gap_is_direct": true, "least_direct_gap_eV": 0.21, "density_g_per_cm3": 5.79, "volume_Å3_per_atom": 23.71, "magnetic_order": "none", "dimensions_of_bonding": 3, "is_polar": false, "nearest_neighbours_Å": {"Ag–As": 2.54, "Cu–As": 2.54, "Sr–Cu": 3.29}, "neighbours": {"Sr": "3 Cu at 3.29 Å, 6 As (3 at 3.29 and 3 at 3.32 Å) and 3 Ag at 3.32 Å [SrAs₆ octahedron, angles 83 to 96°]", "Cu": "3 As at 2.54 Å and 6 Sr at 3.29 Å [CuAs₃ trigonal plane]", "Ag": "3 As at 2.54 Å and 6 Sr at 3.32 Å [AgAs₃ trigonal plane]", "As1": "3 Ag at 2.54 Å and 6 Sr at 3.32 Å", "As2": "3 Cu at 2.54 Å and 6 Sr at 3.29 Å"}, "lowest_mixture_of_other_formulas": [{"formula": "SrAgAs", "space_group": "P6_3/mmc", "share_of_atoms": 0.5, "formation_energy_eV_per_atom": -0.923, "structure_is_from": "the Materials Project"}, {"formula": "SrCuAs", "space_group": "P6_3/mmc", "share_of_atoms": 0.5, "formation_energy_eV_per_atom": -0.944, "structure_is_from": "the Materials Project"}], "energy_above_that_mixture_meV_per_atom": 26}, "notes_on_the_results": {"notes": ["With a gap as narrow as this crystal's, r²SCAN can put the wrong valley lowest, as it does in Ge.", "Through its 6 As, Sr shares faces with 2 Sr, edges with 6 Sr, 3 Cu and 3 Ag, and corners with 12 Sr (Sr–As–Sr 135°), 3 Cu and 3 Ag. Through its 3 As, Cu shares edges with 6 Sr, and corners with 6 Sr and 6 Cu (Cu–As–Cu 120°). Through its 3 As, Ag shares edges with 6 Sr, and corners with 6 Sr and 6 Ag (Ag–As–Ag 120°).", "No moments survive from a start with parallel spins.", "The band gap is direct, at Γ.", "In r²SCAN, a gap as narrow as this crystal's is often half the real one, or less."]}, "run_times": {"relaxation_and_ground_state": ["The learned potential PET-MAD, first guess at the structure, which DFT may not use (6 atoms): 18 s on 4 vCPUs (AMD EPYC).", "r²SCAN single point, 5 runs (6 atoms): from 7 s (75 k-points, spin-polarised) to 14 s (108 k-points, spin-polarised, light settings) on 4 vCPUs, summing to 50 s.", "r²SCAN relaxation (6 atoms, 196 k-points, 5 steps): 8 s on 4 vCPUs (AMD EPYC).", "r²SCAN single point with band energies, 2 runs (6 atoms, 196 k-points): 13 s (bands at 3 k-points) and 30 s (bands at 90 k-points) on 4 vCPUs (Intel Xeon).", "Together these used 7.9 vCPU-minutes."]}}